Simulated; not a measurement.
{"formula": "Mg2Rh2Ge3", "space_group": "C2/m", "property": "Bader charges", "method": {"name": "r²SCAN, with Bader's analysis of the density", "program": "our DFT code", "known_error": "In our tests on over 100 crystals, our DFT code's and VASP's mean charges of an element differed by 0.01 e in the median, and by about 0.3 e at most, in perchlorates, where our DFT code's match a calculation with all the electrons."}, "notes": ["A Bader charge is not an oxidation state: in a salt it's usually smaller, and in an alloy it also counts how the atoms share the space.", "Our own script averages the atoms' charges, and gives any maximum of the density on a bond between two like atoms of a non-metal or metalloid to those atoms.", "Electrons between the atoms, as in an electride, count as an atom's unless the density has a maximum there."], "values": {"mean_charges_e": {"Mg": 1.6, "Rh": -1.37, "Ge": -0.15}, "mean_basin_volumes_Å3": {"Mg": 6.3, "Rh": 23.3, "Ge": 19.0}}, "structure": {"cell": {"a": 9.453, "b": 3.927, "c": 6.806, "beta": 112.96}, "sites": [["Mg", "4i", 0.3373, 0, 0.194], ["Rh", "4i", 0.3727, 0, 0.7866], ["Ge", "2a", 0, 0, 0], ["Ge", "4i", 0.1269, 0, 0.462]], "relaxed_in": "r²SCAN", "starting_structure": "a calculated one from the Alexandria database"}, "ground_state": {"method": "r²SCAN", "program": "our DFT code", "energy_above_hull_meV_per_atom": 59, "magnetic_order": "none"}, "run_times": {"this_property": ["Our DFT code, r²SCAN single point with Bader charges (7 atoms, 864 k-points): 14 s on 16 vCPUs (AMD EPYC)."]}}